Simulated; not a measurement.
{"step": "SiClI2* → SiClI* + I*", "face": "IrSi(011)", "about": "Part of a network of reactions for the thermal atomic layer deposition of IrSi on itself. The slab was cut from the crystal at rev-vdW-DF2's lattice (a = 5.556, b = 3.295, c = 6.265 Å), and is 7.4 Å thick, with its lowest 50% of atoms held and Si outermost. In rev-vdW-DF2 it had the lowest surface energy, by only 1 to 3%, of 38 endings of 9 low-index faces that aren't polar, each in its smallest cell, at chemical potentials midway between those of the film's equilibria with its two neighbouring solids. In rev-vdW-DF2's tests of this slab with Cl, CO and an adatom, a finer k-mesh than the energies' moved an energy of adsorption by up to 0.03 eV (1.6%), and more held layers by 0.07 eV (4.1%), where the percentages are of those energies' mean size.", "method": "Plane-wave PAW DFT in our DFT code. rev-vdW-DF2 made the structures and vibrations, from starts that learned potentials proposed, and r²SCAN+rVV10, optB88-vdW and RPBE are single points on those structures. optB88-vdW is close kin to rev-vdW-DF2, so their agreement shows little, and RPBE has no dispersion, so it binds large fragments too weakly. A star marks what is adsorbed. Each fragment is alone in its cell on a clean face, where a film that grows is crowded and rough. Energies are electronic, with no zero-point energy unless they say so. The slab is Ir48Si48, with its lowest 48 atoms held, in a cell of 1.57 nm² by 22.5 Å, with a dipole correction. Its k-mesh is 2×2 shifted for structures and 2×2 shifted for energies, which are extrapolated from a Gaussian smearing of 0.2 eV. Each energy had a search for lower electronic states. rev-vdW-DF2's also tested for a magnet, and the other methods have spin only where it found one. Wavenumbers are with the slab held still, so by the reduced mass the stretch of a bond to one of its atoms is too low, by up to about half where that atom is much the lighter. Reactants and products are each at their lowest found, and apart, from runs that aren't among those timed here. Atoms count as bonded within 1.22 times the sum of their covalent radii plus 0.1 Å, and hollows of different stacking aren't told apart.", "search": "The learned potential PET-MAD began 18 scans and 40 guesses with the bonds half made, and refined the lowest, which it also tried at 24 other places. Another learned potential climbed from 32 copies of the lowest tops. DFT tried 4 of the lowest paths, and a lower one may exist. Moves between sites and conformers are taken to be faster than the step. One calculator jumped between all these structures, which is the likely cause of any warning on its trajectory's energy.", "known_errors": ["Against 15 barriers of small molecules on Ru, Rh, Ir and NiAl, derived from measurements (three are those of functionals that match molecular beams, one of them RPBE), the mean absolute error was 0.41 eV (46% of the mean size) in rev-vdW-DF2, 0.50 (55%) in r²SCAN+rVV10, 0.35 (39%) in optB88-vdW and 0.16 (18%) in RPBE. On average rev-vdW-DF2 put the 7 from the gas 0.56 eV (77%) too low, the 5 splittings on the surface 0.29 eV (31%) too low and the 3 recombinations 0.28 eV (22%) too high. In rev-vdW-DF2, 29 differences between them of over 0.2 eV (0.87 on average) were 58% off, and 86% had the right sign. So rev-vdW-DF2 missed our pass mark (0.2 eV and 25%, with differences under 50% off and 85% right in sign). RPBE met it. Trends between faces are barely tested. No measured case had a halogen, a precursor or a large ligand, or was on Mo or a silicide.", "A random 162 steps were searched again on PET-MAD alone, about three times as hard and from another seed. In rev-vdW-DF2 its top was over 0.1 eV lower (about 14% of a typical barrier) in 24, and that much higher in 11. Only 10 of the lower ones were converged saddles that lead to the products, and those were at most 0.5 eV lower.", "As a test of the program alone, VASP made r²SCAN+rVV10 single points on the same structures for 1099 steps of smaller fragments without spin. Its barriers differed from our DFT code's by a mean 0.004 eV (0.6% of their mean size), and by at most 0.03."], "outcome": "The top is a saddle that was converged on DFT's forces, with a negative curvature along its mode. DFT relaxations from its two sides gave the structures before and after it. Those could stop at 0.05 eV/Å, so either may be a shelf and no true minimum.", "top_above_the_reactants_eV": {"rev-vdW-DF2": 0.02, "r²SCAN+rVV10": 0.03, "optB88-vdW": 0.02, "RPBE": 0.06, "range": "0.04 eV, of values near zero (0.01 eV without RPBE)"}, "reaction_energy_eV": {"rev-vdW-DF2": -0.71, "r²SCAN+rVV10": -0.83, "optB88-vdW": -0.7, "RPBE": -0.78, "range": "0.13 eV, 17% of their mean size (0.13 eV without RPBE)", "signs": "agree"}, "rates": {"about": "By transition-state theory, at kT/h over the highest in free energy of the top and the two sides, with no tunnelling, diffusion or count of equivalent paths. Where two fragments meet, a constant is per site, and is to be multiplied by both coverages. The adsorbate's atoms vibrate harmonically on a rigid slab, with imaginary modes and those under 50 cm⁻¹ raised to that, which understates the entropy of what is loosely bound.", "°C": [200, 300, 400], "forward": {"rev-vdW-DF2_zero_point_change_to_the_top_eV": -0.01, "rev-vdW-DF2_prefactor_over_the_top_at_300_°C_per_s": "3.3e+12", "log10_rate_constant_per_s": {"rev-vdW-DF2": [12.4, 12.5, 12.5], "r²SCAN+rVV10": [12.3, 12.3, 12.4], "optB88-vdW": [12.4, 12.4, 12.5], "RPBE": [11.9, 12.1, 12.1], "range": [0.5, 0.4, 0.4], "range_without_RPBE": [0.1, 0.2, 0.1]}}, "backward": {"rev-vdW-DF2_zero_point_change_to_the_top_eV": -0.01, "rev-vdW-DF2_prefactor_over_the_top_at_300_°C_per_s": "3.3e+12", "log10_rate_constant_per_s": {"rev-vdW-DF2": [4.9, 6.2, 7.2], "r²SCAN+rVV10": [3.5, 5.1, 6.2], "optB88-vdW": [5.0, 6.4, 7.3], "RPBE": [3.6, 5.2, 6.3], "range": [1.5, 1.3, 1.1], "range_without_RPBE": [1.5, 1.3, 1.1]}}}, "in_rev-vdW-DF2": {"apart": {"SiClI2*": "Si to 1 Ir; I to 1 Si (×2)", "SiClI*": "Si to 2 Ir; I to 1 Si", "I*": "I to 1 Si"}, "along_the_path": {"before": {"eV_against_the_top_on_the_structures_mesh": -0.01, "parting_Si2–I3_Å": 2.69, "bonded": "Si to 1 Ir; I to 1 Si (×2)"}, "top": {"eV_against_the_top_on_the_structures_mesh": 0.0, "parting_Si2–I3_Å": 2.85, "bonded": "Si to 1 Ir; I to 1 Si (×2)"}, "after": {"eV_against_the_top_on_the_structures_mesh": -0.79, "parting_Si2–I3_Å": 4.26, "bonded": "Si to 2 Ir; I to 1 Si (×2)"}}, "at_the_top": {"bonds_to_the_slab_Å": {"Si2–Ir(s)": [2.27], "I3–Si(s)": [2.65], "I4–Si(s)": [3.07]}, "own_bonds_Å": {"Cl1–Si2": 2.09, "Si2–I3": 2.85, "Si2–I4": 2.55}, "bader_charge_e": 0.17, "bader_charges_e": {"Cl1": -0.72, "Si2": 1.61, "I3": -0.36, "I4": -0.36}, "work_function_eV": {"clean": 4.95, "with_it": 4.81}, "d_band_centre_of_the_bonded_atoms_when_clean_eV": -2.08, "largest_move_of_a_slab_atom_Å": 0.2, "wavenumbers_cm-1": "40i 23 30 33 64 78 104 117 129 195 345 520", "structure_Å": "Cl1 0.00 0.00 2.73; Si2 0.61 -1.62 1.57; I3 3.20 -1.74 2.76; I4 -0.29 -3.66 2.81; Ir(s) 1.09 -1.97 -0.63; Si(s) 3.45 -1.66 0.12; Si(s) 0.84 -4.30 0.03"}}, "run_times": ["a search for a fragment's poses with the learned potential PET-MAD (100 atoms): 497 s on 16 vCPUs (Intel Xeon).", "a search for a step's saddles with the learned potential PET-MAD (100 atoms): 481 s on 16 vCPUs (AMD EPYC).", "rev-vdW-DF2 search for a saddle and its ends in our DFT code, with the learned potential PET-MAD choosing the steps, 2 runs (100 atoms): 391 to 679 s each on 16 vCPUs (AMD EPYC).", "rev-vdW-DF2 relaxation of a slab in our DFT code (96 atoms): 55 s on 16 vCPUs (AMD EPYC).", "rev-vdW-DF2 single point on a slab in our DFT code, with a search for lower electronic states, 3 runs (96 to 100 atoms): 24 to 241 s each on 16 vCPUs (AMD EPYC).", "r²SCAN+rVV10 single point on a slab in our DFT code, with a search for lower electronic states, 2 runs (96 to 100 atoms): 126 to 532 s each on 16 vCPUs (AMD EPYC, Intel Xeon).", "optB88-vdW single point on a slab in our DFT code, with a search for lower electronic states, 2 runs (96 to 100 atoms): 24 to 76 s each on 16 vCPUs (AMD EPYC, Intel Xeon).", "RPBE single point on a slab in our DFT code, with a search for lower electronic states, 2 runs (96 to 100 atoms): 22 to 30 s each on 16 vCPUs (AMD EPYC).", "searches for saddles and their ends with a learned potential, and not DFT (100 atoms): 13 s on one shared H100.", "rev-vdW-DF2 force constants of an adsorbate by finite differences in our DFT code (100 atoms): 431 s on 16 vCPUs (AMD EPYC)."]}